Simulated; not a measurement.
{"formula": "WB", "space_group": "I4_1/amd", "property": "dilute substitutional solute", "of": {"solute": "C", "on_the_site_of": "B"}, "method": {"name": "r²SCAN supercell, relaxed in a fixed cell and corrected for its strain", "program": "dft", "known_error": "In pure non-magnetic metals, plain r²SCAN missed 22 measured heats of solution by 0.13 eV on average and up to 0.5, 32 changes of volume by 0.6 Å³ and up to 3.8, with transition metals' the worst, and 18 bindings with a vacancy by 0.07 eV and up to 0.2, and all three heats at saturation were 0.3 to 0.7 eV too high; no compound was checked."}, "notes": ["One atom of C took the place of one of B in a supercell of 72 atoms that repeats every 9.4 Å, and the atoms were relaxed in the fixed cell.", "No site between the atoms was calculated. Each relaxation kept its starting symmetry, so a lower form with less would have been missed. Zero-point motion and the entropy of vibrations are left out.", "The values leave out spin–orbit coupling."], "structure": {"origin_choice": 2, "cell": {"a": 3.129, "c": 16.891}, "sites": [["W", "8e", 0, 0.25, 0.0719], ["B", "8e", 0, 0.25, 0.2188]], "relaxed_in": "r²SCAN", "starting_structure": "a measured one from the Crystallography Open Database"}, "values": {"replaces": "B", "heat_of_solution_from_its_element_eV": 2.38, "chemical_potential_of_the_replaced_atom_for_that_heat_from_its_element_eV": -0.72, "heat_of_solution_at_saturation_eV": 2.7, "change_of_volume_Å3_per_solute_atom": -0.9}, "ground_state": {"method": "r²SCAN", "program": "dft", "energy_above_hull_meV_per_atom": 0, "magnetic_order": "none"}, "notes_on_the_results": {"notes": ["Its heat of solution on B is 2.38 eV, counted from graphite (space group P6_3/mmc). That is for the growth of the host that favours the solute most, with a chemical potential, counted from the element at 0 K, of −0.72 eV for B, in equilibrium with solid W₂B from the Materials Project. At saturation the heat on B is 2.70 eV, with chemical potentials, counted from the elements at 0 K, of −0.32 eV for C and −0.72 eV for B, in equilibrium with solid WC from the Materials Project. The higher that is, the less dissolves there. The other elements' sites weren't calculated, and may be cheaper.", "Relaxing moves the nearest atoms: 2 B by 0.05 Å outwards on average. By the cell's stress and the host's bulk modulus, each atom of C would shrink the crystal by 0.9 Å³, or 9% of a mean atom's volume. No moment was put on the solute."]}, "run_times": {"this_property": ["Choice of a supercell: 2 s on 16 vCPUs (Intel Xeon).", "r²SCAN single point, 5 runs: from 26 s (8 atoms, 1,800 k-points) to 2.2 min (72 atoms, 200 k-points) on 16 vCPUs (AMD EPYC), summing to 4.8 min.", "r²SCAN relaxation in a fixed cell, 2 runs (72 atoms, 3×3×3 k-mesh): 29 s (4 steps) and 41 s (5 steps) on 16 vCPUs (AMD EPYC).", "Together these used 96 vCPU-minutes.", "Its runs, timed or not, include those on the perfect crystal, but not any shared ones behind its elements' energies and its competing phases."]}}